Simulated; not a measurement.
{"formula": "Hg2(AsO4)F", "space_group": "C2/c", "property": "point defect", "of": {"defect": "Cl on O's site", "site": ["O", "8f", 0.1358, 0.2995, 0.3575]}, "method": {"name": "HSE06 supercell at one k-point, with the atoms held where r²SCAN left them after a search in PBEsol, and corrected for its size", "program": "VASP 6.6.1, with our DFT code for the band gap and the permittivities, and pydefect 0.10.1 for the correction"}, "notes": ["Only the nearest neighbours are listed, so longer bonds may be left out.", "A shallow level's depth isn't the hybrid's own, since the model takes its mass and permittivity from the study in r²SCAN.", "The remaining notes are on the crystal's structure and ground state.", "The gap in r²SCAN is typically 20 to 30% too narrow, by our tests."], "caution": "Some of these results are doubtful; see the notes after them.", "structure": {"cell": {"a": 14.915, "b": 6.748, "c": 11.815, "beta": 124.04}, "sites": [["Hg", "8f", 0.0527, 0.2473, 0.4868], ["Hg", "8f", 0.1518, 0.3871, 0.8414], ["As", "8f", 0.1777, 0.1076, 0.3053], ["O", "8f", 0.0852, 0.0593, 0.1381], ["O", "8f", 0.1358, 0.2995, 0.3575], ["O", "8f", 0.1878, 0.0847, 0.904], ["O", "8f", 0.2034, 0.3414, 0.6752], ["F", "8f", 0.0124, 0.4147, 0.8913]], "relaxed_in": "r²SCAN", "starting_structure": "a guess, made by putting other elements into another crystal's structure, and relaxing or resizing it with learned potentials"}, "values": {"host_band_gap_eV": 2.21, "stable_charges": [1, 0], "transition_levels": [{"charges": "+1/0", "above_valence_band_eV": 2.18, "below_conduction_band_eV": 0.03, "kind": "shallow donor"}]}, "ground_state": {"method": "r²SCAN", "program": "our DFT code", "energy_above_hull_meV_per_atom": 0, "magnetic_order": "none"}, "notes_on_the_results": {"notes": ["Charges from +1 to −1 were calculated, in a supercell of 96 atoms whose images lie 11.8 Å apart. There, at one mean-value k-point, away from Γ, VASP relaxed twelve defect structures with PBEsol, and then, with r²SCAN, the best at each charge that the defect held. A relaxation stops, often at its first step in the second functional, once it is predicted to gain under 4 meV more in the first or 8 meV in the second, and that gain is counted. One that runs out of steps may have up to 50 meV left. The size correction (after Kumagai and Oba) uses a static permittivity of 10.7 to 15.9 by axis. Of three sites it is on the one that is lowest at a charge of +1, by 0.30 and 0.44 eV in PBEsol. Its other charges were started only there, and on another site its levels may differ. Of the four sites that O has, only three were calculated.", "VASP then ran HSE06 on two of the defect's structures and on the perfect cell, with the atoms held. Those are the states that were stable in r²SCAN or might become so, and the hybrid hasn't tested any other charge. The valence-band top is the perfect cell's highest level, moved by r²SCAN's step from its k-point to the true top, and the gap of 2.2 eV is HSE06's by our DFT code. These values leave out spin–orbit coupling, which narrows the ground state's gap by 0.05 eV.", "As the Fermi level rises through the gap, the defect's charge goes from +1 to 0. (+1/0) is shallow: no deeper state of its electron was found, and a hydrogen-like model with a calculated band mass of 0.33 free-electron masses binds it by roughly 0.03 eV. No negative state was found to be stable in the gap.", "Counting from the valence-band top, the study from r²SCAN's energies, in the same gap, has (+1/0) shallow, about 0.03 eV from the conduction-band bottom by a hydrogen-like model.", "At a charge of +1, it has 2 Hg at 2.37 to 2.80 Å and 1 O at 2.86 Å, where O had 1 As at 1.70 Å, 2 Hg at 2.15 to 2.47 Å and 1 O at 2.67 Å (of which 1 As is now 2.90 Å away), and lies 0.3 Å off the site, and one As atom has moved 1.4 Å away from the defect's site.", "In HSE06 some of the charge is in a band at a charge of 0, so that state is left out.", "At a charge of −1 the extra electrons spread widely from each of the search's usual starting structures that settled in PBEsol, whose conduction band lies too low. So three distorted starting structures were relaxed again at a k-point where that band lies 0.75 eV higher. The lowest structure that kept those electrons localised was relaxed in r²SCAN at the usual k-point, and kept them there too.", "These further numbers aren't settled. A state at a charge of 0 isn't counted, since some of the charge is in a band. If it is counted, then by HSE06's own states, at +1 and 0, (+1/0) lies 0.33 eV inside the conduction band. The energy of so spread an electron depends on the cell. At its one k-point, the perfect crystal's lowest empty level lies 0.41 eV above the conduction-band bottom, and the electron gains up to 0.09 eV by exchange with itself."], "on_the_method": {"known_error": "Twenty donors' levels were 0.13 eV from measured ones on average, but the eight deeper than 0.1 eV were 0.3 off and the worst 1.2."}}, "run_times": {"this_property": ["Our DFT code, r²SCAN single point (32 atoms, 24 k-points): 27 s on 4 vCPUs (Intel Xeon).", "Our DFT code, r²SCAN single point (32 atoms, 72 k-points): 18 s on 16 vCPUs (Intel Xeon).", "Our DFT code, HSE06 single point with band energies (32 atoms, 45 k-points, bands at 1 k-point): 8.7 min on 32 vCPUs (Intel Xeon).", "Our DFT code, r²SCAN single point with band energies (32 atoms, 45 k-points, bands at 4 k-points): 13 s on 16 vCPUs (AMD EPYC).", "Our DFT code, r²SCAN DFPT Γ-point phonons, permittivity and Born charges with their ground state (32 atoms, 60 k-points, further k-points of its own for the field's response): 14 min on 16 vCPUs (Intel Xeon).", "pydefect, finite-size charge corrections, 13 runs: 1 to 3 s each on 4 vCPUs, summing to 28 s.", "Its runs, timed or not, include those on the perfect crystal, and the semilocal search for the defect's structures."]}}